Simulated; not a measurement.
{"formula": "TlMoH2Cl8", "space_group": "P-1", "property": "refractive index and optical absorption", "method": {"name": "r²SCAN+U+rVV10 by independent particles, moved to HSE06's gap, without excitons, local fields, phonons or spin–orbit coupling", "program": "dft", "known_error": "We have no test on magnets, and in our tests on 54 other crystals with direct gaps over 1.2 eV, it missed the refractive index measured below the gap by 3% on average."}, "notes": ["In a magnet one shift for all transitions is crude, and those within an ion's own shell, which colour many such crystals, are missing. With Tl, spin–orbit coupling could lower the edge by anything from almost nothing to about 1.2 eV, and no value from this spectrum is corrected for that. If p, d or f levels of Tl form a band edge, spin–orbit coupling mixes them, which can brighten a weak or forbidden transition, though not one that parity forbids, and can shrink the spread between polarisations.", "Spin–orbit coupling, which is left out, may change the gap and this spectrum.", "The onsets share the error of HSE06's gap. In our one test on a magnet of a 4d or 5d metal HSE06's gap was about 2 eV wider than the measured one, and in 44 magnetic insulators of 3d metals it missed by 0.7 eV on average.", "Coordinates of k are in the reciprocal axes of the conventional cell.", "The remaining notes are on the crystal's structure and ground state.", "r²SCAN+U+rVV10 can choose the wrong magnetic order, or give one to a crystal that really has none."], "caution": "The crystal's structure or ground state is in some doubt; see the notes after the results.", "values": {"refractive_index_at_long_wavelengths": 2.2, "electronic_permittivity": 4.84, "refractive_index_at_589_nm": 2.62, "refractive_index_at_589_nm_by_polarisation": {"at 23° from a": 2.44, "at 31° from c": 2.58, "at 48° from b": 2.82}, "birefringence_at_long_wavelengths": 0.218, "birefringence_at_589_nm": 0.385, "abbe_number": null, "onset_of_direct_absorption_at_1_per_μm_eV": 1.47, "onset_above_band_gap_eV": 0.25, "onset_of_direct_absorption_at_10_per_μm_eV": 2.25, "direct_absorption_at_589_nm_per_μm": 6.2, "efficiency_of_an_ideal_solar_cell_0.5_μm_thick_by_direct_absorption_percent": 23.2}, "structure": {"cell": {"a": 6.265, "b": 5.984, "c": 7.616, "alpha": 77, "beta": 84.68, "gamma": 79.66}, "sites": [["Tl", "1a", 0, 0, 0], ["Mo", "1g", 0, 0.5, 0.5], ["H", "2i", 0.4073, 0.3785, 0.1905], ["Cl", "2i", 0.2037, 0.1345, 0.5583], ["Cl", "2i", 0.3033, 0.6512, 0.3368], ["Cl", "2i", 0.1091, 0.5588, 0.7714], ["Cl", "2i", 0.4518, 0.2037, 0.1082]], "relaxed_in": "r²SCAN+U+rVV10 (U = 2.7 eV on Mo)", "starting_structure": "a calculated one from the Alexandria database"}, "ground_state": {"method": "r²SCAN+U+rVV10", "program": "dft", "energy_above_hull_meV_per_atom": 73, "magnetic_order": "ferromagnetic"}, "notes_on_the_results": {"notes": ["Every transition is moved up by 0.46 eV, which makes the least direct gap 1.42 eV, as in HSE06. The band gap in HSE06 is 1.22 eV, and without phonons nothing is absorbed between the two.", "The transition across r²SCAN+U+rVV10's least direct gap, at a point near k = (0.08, 0.22, −0.37), is weak: its Kane energy 2|p|²/m is 0.02 eV, as a mean over polarisations. No transition at that point up to 3.0 eV higher has a mean Kane energy of 1 eV.", "Some polarisation reaches 1 per μm at 1.44 eV, and at 1.54 eV all of them do, a spread of 0.10 eV. The first polarisation lies at 31° from b and the last at 9° from c, 82° apart.", "Up to 8 eV, the mean ε₂, smoothed by 0.1 eV, has peaks of 0.78 at 1.7 eV, 3.5 at 3.0 eV, 3.1 at 5.9 eV and 5.9 at 7.2 eV.", "Light of 589 nm lies above the direct gap, so the index there is the real part of a complex one, which we haven't tested and which can change fast with the wavelength. The mean index doesn't rise from 656 nm to 486, where it is 2.38 and 2.34, so it has no Abbe number.", "Sunlight (AM1.5G) offers 39.1 mA/cm² above the band gap of 1.22 eV, of which a film 500 nm thick on a mirror, with no reflection at its front, absorbs 27.6 by direct transitions. With only the radiative loss of a perfect absorber with that gap, a film's efficiency would be 23.2%.", "The remaining notes are on the crystal's structure and ground state.", "The crystal's relaxation moved far from the starting structure.", "The crystal's strongest bonds, judged by their lengths, formed chains before its relaxation, and now form a three-dimensional network.", "The gap in r²SCAN+U+rVV10 may be too narrow, but a U on Mo or W can also open a gap in a crystal that is really a metal."]}, "run_times": {"this_property": ["HSE06 single point with band energies, 2 runs (12 atoms, 30 k-points, bands at 7 k-points, spin-polarised): 39 to 62 s each on 16 vCPUs (Intel Xeon).", "PBEsol+U single point, 2 runs (12 atoms, 12 k-points, spin-polarised): 13 to 17 s each on 4 vCPUs (Intel Xeon).", "PBEsol+U search for the lowest filling of the orbitals (12 atoms, 12 k-points, spin-polarised, light settings): 79 s on 4 vCPUs (Intel Xeon).", "r²SCAN+U+rVV10 single point with independent-particle optics (12 atoms, 144 k-points, 100 bands, k·p interpolation between the k-points, spin-polarised): 64 s on 16 vCPUs (Intel Xeon).", "r²SCAN+U+rVV10 single point with independent-particle optics (12 atoms, 144 k-points, 1 k-point for the optics, 23 empty bands, spin-polarised): 57 s on 16 vCPUs (Intel Xeon).", "Together these used 66 vCPU-minutes."]}}